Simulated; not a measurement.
{"property": "formation energy and charge levels of a defect in a 2D semiconductor or insulator", "host": "monolayer SnSe₂ (1T)", "formula": "SnSe2", "defect": "Te on a site of Se", "symbol": "Te_Se", "series": ["Atoms on a site of Se, in monolayer SnSe₂, with what is put in changing", "Monolayers with Te on the site of an anion, with the host changing"], "method": "Plane-wave PAW DFT in our DFT code, on a free-standing monolayer that repeats only in its plane, with no symmetry and no vibrations. r²SCAN+rVV10 made 58 rough relaxations in a cell of 36 sites at one k-point, from different sites, remade bonds, random moves and net spins, and from the lowest neutral shapes among 120 relaxations in the learned potential PET-MAD and in another. r²SCAN+rVV10 relaxed the lowest few at each charge in the main cell of 108 sites at Γ, and HSE06, which has no dispersion here, relaxed the lowest few of those, and each charge's shape at the next. r²SCAN+rVV10 also tried HSE06's lowest. rev-vdW-DF2 relaxed only r²SCAN+rVV10's lowest, or failing that HSE06's. Each of these three functionals has its own lattice, which is held. Forces were brought under 0.025 eV/Å. The charges from −2 to +2 were tried. The screened hybrid is a single point on HSE06's structure. It is r²SCAN with a share of exact exchange that follows the sheet's calculated screening, from 10% at short range to 100% at long range. Spin–orbit coupling is only in the values that name it, which are single points with any moment along the normal. Each listed charge's lowest state in the main cell was tested by our DFT code's search for lower electronic states. A charged cell is corrected to a lone defect by our own form of the dielectric-slab correction (after Komsa and others, Phys. Rev. X 4, 031044), with r²SCAN+rVV10's static polarisabilities and the far atoms' potentials.", "lab_check_and_known_error": "This kind missed its lab check for levels, sites and ionisation energies, and passed it for the type of doping. The levels were measured by tunnelling in Mo and W dichalcogenides on substrates, while these sheets are free, and are themselves uncertain by 0.1 to 0.35 eV. With spin–orbit shifts added, HSE06's one-electron levels missed 21 measured depths by 0.30 eV on average (14% of the gap, against a mark of 10%), mostly by being shallower, and ordered 87% of clearly different pairs rightly. Its charge transition levels missed 12 by 0.29 eV (15%), the screened hybrid's by 0.27 (14%), and both ordered only 55% rightly. HSE06 had the measured type of doping in 24 of 26 cases, and the site, shape or spin in 10 of 14, some of them measured on thicker crystals, and two hosts' ionisation energies missed by 3% on average. Before doubtful measurements were set aside those were 25 of 29, 10 of 15 and, for three hosts, 6%. No formation energy was checked against a measurement. In r²SCAN+rVV10, and mostly in Mo and W dichalcogenides, a cell about twice as large moved formation energies and levels by 0.02 eV on average (under 1% of the mean energy or gap), though a shallow carrier's can move by 0.2. In that functional VASP repeated 49 formation energies to 0.02 eV on average (0.7% of their mean size), and 99 levels to under 0.01 eV (0.3% of the gap). In 59 cases from across this kind, a search with three times the starts found an HSE06 state that was over 0.1 eV lower (4% of a typical gap) at 10 of 195 charges, by up to 0.85 eV, though at none in a Mo or W dichalcogenide.", "definitions": "A defect counts as named while its guests stay near their sites and no other atom leaves its own by most of a bond. Other defects of the same atoms, such as swaps, weren't searched in full. Charge transition levels are thermodynamic, between the lowest shapes and spins found at each charge, and include the weakly screened energy of charging a sheet in vacuum. Of the band gaps, only the screened hybrid's and G₀W₀'s have that energy too, so a level just beyond another method's edge (a negative depth) can be inside a free sheet's gap. The screened hybrid's depths can be a few tenths of an eV too large, as its gap is mostly wider than G₀W₀'s and lacks spin–orbit coupling. A substrate or a dielectric would narrow the gap, and make donors and acceptors shallower. A carrier spreads over the cell if its mean weight on the outer half of the atoms is over 60% of that on all. A charge that is only such a carrier isn't counted, and a method that doesn't hold a charge has no value for its levels. A defect that is positive at mid-gap acts as a donor, and one that is negative as an acceptor, while a neutral one may still be a deep trap. There two charges are given where a level lies within 0.1 eV, and a neutral defect's spread carrier counts as given up. The screening length is 2π times the in-plane polarisability. One-electron levels are Kohn–Sham eigenvalues above that method's valence band, aligned by the far atoms with no charge correction. They're among the ten bands on either side of the last filled one, less those that spread over the cell. Without spin or spin–orbit coupling each holds two electrons. HSE06's solid reservoirs have r²SCAN+rVV10's cells, which are scaled to its own minimum unless they hold layers, chains or molecules. In a limit that is rich in one of the host's elements, the monolayer sets the other's, and no further compound is considered. A method in which the monolayer is unstable against its elements has no such limits. Heights count from the bent sheet, and nearest atoms are in Å from the defect's middle, with z along the normal. Moments are Hirshfeld's. A small v is a vacancy.", "notes": ["At the charge -1, r²SCAN+rVV10 didn't hold a further electron at the defect.", "At the charge -2, r²SCAN+rVV10 didn't hold a further electron at the defect.", "In HSE06 the charge +2 is stable over less than 0.15 eV, which is within the method's error."], "host_values": {"lattice_constants_Å": {"HSE06": [3.823], "r²SCAN+rVV10": [3.815], "rev-vdW-DF2": [3.848]}, "bonds_in_HSE06_Å": {"Sn–Se": [2.7]}, "band_gap_eV": {"HSE06": 1.52, "screened hybrid": 2.36, "r²SCAN+rVV10": 1.1, "rev-vdW-DF2": 0.71, "r²SCAN+rVV10 with spin–orbit coupling": 1.08, "G₀W₀ from r²SCAN, on HSE06's structure": 2.19}, "valence_band_from_the_vacuum_eV": {"HSE06": -6.58, "screened hybrid": -7.05, "r²SCAN+rVV10": -6.34, "rev-vdW-DF2": -6.17, "r²SCAN+rVV10 with spin–orbit coupling": -6.29}, "static_screening_length_in_r²SCAN+rVV10_Å": 57.8, "carriers_trapped_by_the_perfect_sheet": {"about": "In the same cells and methods, the sheet with no defect was searched for a pair of holes or of electrons that traps itself, from joined atoms and broken bonds, and in HSE06 for a single carrier, from a few distortions. A positive depth means that they are lower trapped than in the band, and a negative one that the state is metastable. No barrier to trapping was calculated, and none of this was checked against a measurement.", "states": [{"carriers": "two holes", "structure_in_HSE06": "Of the host's atoms, these have drawn together: Se–Se from 3.82 to 2.39 Å. Of the host's atoms, these have drawn apart: Se–Sn from 2.70 to 3.85 Å (×2). The sheet bends by 0.2 Å across the cell.", "transition": "(+2/0)", "above_the_valence_band_eV": {"HSE06": -0.08, "screened hybrid": 0.24, "r²SCAN+rVV10": -0.44}}]}, "formation_energy_eV_per_formula_unit": {"HSE06": -1.22, "r²SCAN+rVV10": -1.11, "rev-vdW-DF2": -0.81}}, "formation_energy_when_neutral_eV": {"from solid Te (P3_121) and solid Se (P3_121)": {"HSE06": 0.52, "r²SCAN+rVV10": 0.56, "rev-vdW-DF2": 0.48}, "on the two limits": "They are lower bounds, since a guest's own compounds with the host's elements may form first, which can raise them by several eV.", "Sn-rich, with Te from solid Te (P3_121)": {"HSE06": -0.09, "r²SCAN+rVV10": 0.01, "rev-vdW-DF2": 0.08}, "Se-rich, with Te from solid Te (P3_121)": {"HSE06": 0.52, "r²SCAN+rVV10": 0.56, "rev-vdW-DF2": 0.48}}, "charge_with_the_Fermi_level_at_mid_gap": {"HSE06": "0", "screened hybrid": "0", "r²SCAN+rVV10": "0", "rev-vdW-DF2": "0"}, "charges_stable_within_the_gap": {"HSE06": [2, 0], "screened hybrid": [2, 0]}, "charge_transition_levels": [{"transition": "(+2/+1)", "from_the_vacuum_eV": {"HSE06": -6.31, "screened hybrid": -6.5, "r²SCAN+rVV10": -6.64, "r²SCAN+rVV10 with spin–orbit coupling": -6.66}, "above_the_valence_band_eV": {"HSE06": 0.26, "screened hybrid": 0.54, "r²SCAN+rVV10": -0.3, "r²SCAN+rVV10 with spin–orbit coupling": -0.37}, "below_the_conduction_band_eV": {"HSE06": 1.26, "screened hybrid": 1.82, "r²SCAN+rVV10": 1.41, "r²SCAN+rVV10 with spin–orbit coupling": 1.44}, "notes_on_the_results": {"caution": ["In HSE06 the charge +1 is never the lowest (negative U)."]}}, {"transition": "(+1/0)", "from_the_vacuum_eV": {"HSE06": -6.63, "screened hybrid": -6.71, "r²SCAN+rVV10": -6.5, "r²SCAN+rVV10 with spin–orbit coupling": -6.46}, "above_the_valence_band_eV": {"HSE06": -0.05, "screened hybrid": 0.34, "r²SCAN+rVV10": -0.16, "r²SCAN+rVV10 with spin–orbit coupling": -0.16}, "below_the_conduction_band_eV": {"HSE06": 1.57, "screened hybrid": 2.02, "r²SCAN+rVV10": 1.27, "r²SCAN+rVV10 with spin–orbit coupling": 1.24}, "notes_on_the_results": {"caution": ["In HSE06 and the screened hybrid the perfect sheet's own level for trapped holes is deeper than this one or within 0.2 eV of it, so in this step the defect holds them little better, if at all. In HSE06 the charge +1 is never the lowest (negative U)."]}}, {"transition": "(+2/0)", "from_the_vacuum_eV": {"HSE06": -6.47, "screened hybrid": -6.6, "r²SCAN+rVV10": -6.57, "rev-vdW-DF2": -6.45, "r²SCAN+rVV10 with spin–orbit coupling": -6.56}, "above_the_valence_band_eV": {"HSE06": 0.11, "screened hybrid": 0.44, "r²SCAN+rVV10": -0.23, "rev-vdW-DF2": -0.28, "r²SCAN+rVV10 with spin–orbit coupling": -0.26}, "below_the_conduction_band_eV": {"HSE06": 1.41, "screened hybrid": 1.92, "r²SCAN+rVV10": 1.34, "rev-vdW-DF2": 0.99, "r²SCAN+rVV10 with spin–orbit coupling": 1.34}, "notes_on_the_results": {"caution": ["In HSE06 the perfect sheet's own level for trapped holes is deeper than this one or within 0.2 eV of it, so in this step the defect holds them little better, if at all."]}}], "agreement_of_the_methods": "HSE06, r²SCAN+rVV10 and rev-vdW-DF2 agree on the sign of the formation energy from the elements, and span 0.08 eV, or 14% of the largest. HSE06, screened hybrid, r²SCAN+rVV10 and rev-vdW-DF2 agree on its charge at mid-gap. From the vacuum, the 3 functionals' (+2/+1) levels span 0.33 eV, or 22% of HSE06's gap. From the vacuum, the 3 functionals' (+1/0) levels span 0.21 eV, or 14% of HSE06's gap. From the vacuum, the 4 functionals' (+2/0) levels span 0.15 eV, or 10% of HSE06's gap.", "states": [{"charge": 2, "method": "HSE06", "net_spin_μB": 0, "structure": "One Te lies 0.61 Å outwards and 0.61 Å sideways from a site of Se, with 1 Se at 2.58 Å and 2 Sn at 2.96 and 3.09 Å. From it, that site's other neighbours are 1 Sn at 3.89 Å. Of the host's atoms, these have drawn apart: Se–Sn from 2.70 to 3.81 Å. The sheet bends by 0.2 Å across the cell.", "Bader_charges_e": ["Te -0.05"], "one_electron_levels_in_the_gap_eV": {"HSE06": [], "r²SCAN+rVV10 with spin–orbit coupling": []}, "charge_correction_eV": 2.21, "nearest_atoms": ["Te 0.00 0.00 2.17", "Se -1.25 -2.24 1.88", "Sn -1.61 1.56 0.24", "Sn 0.49 -1.86 -0.25", "Sn 2.53 1.65 -0.28", "Se 0.34 2.54 -1.39", "Se -3.62 0.57 1.75", "Se -1.54 -0.60 -1.42", "Se 4.16 0.42 1.40", "Se 2.36 3.63 1.54", "Se 2.33 -2.90 1.36", "Se -1.50 3.77 1.72", "Se 2.32 -0.64 -1.71"], "next_states_found": [{"higher_by_eV": {"HSE06": 0.84}, "net_spin_μB": 2, "structure": "One Te lies 0.60 Å outwards and 0.58 Å sideways from a site of Se, with 2 Sn at 3.09 Å. From it, that site's other neighbours are 1 Sn at 3.82 Å."}]}, {"charge": 1, "method": "HSE06", "net_spin_μB": 1, "structure": "One Te lies 0.33 Å outwards from a site of Se, with 3 Sn at 2.90, 3.02 and 3.06 Å.", "largest_moments_μB": ["Te 0.44", "Se 0.10", "Se 0.10"], "Bader_charges_e": ["Te -0.31"], "one_electron_levels_in_the_gap_eV": {"HSE06": ["0.07: down, filled, 78% on Se, 13% on Te, 9% on Sn", "0.54: down, empty, 56% on Se, 33% on Te, 11% on Sn"], "r²SCAN+rVV10 with spin–orbit coupling": ["0.14: empty"]}, "charge_correction_eV": 0.55, "nearest_atoms": ["Te 0.00 0.00 1.86", "Sn -1.96 1.14 0.06", "Sn 0.03 -2.27 -0.14", "Sn 2.00 1.13 -0.16", "Se 1.89 3.22 1.55", "Se -1.84 -3.24 1.56", "Se -1.91 -1.06 -1.53", "Se -0.03 2.19 -1.54", "Se 3.82 0.00 1.46", "Se 1.92 -3.30 1.47", "Se -3.87 0.02 1.60", "Se -1.94 3.35 1.60", "Se 1.92 -1.10 -1.65"], "next_states_found": [{"higher_by_eV": {"HSE06": 0.38}, "net_spin_μB": 1, "structure": "One Te lies 0.59 Å outwards and 0.63 Å sideways from a site of Se, with 1 Se at 2.58 Å and 2 Sn at 2.96 and 3.07 Å. From it, that site's other neighbours are 1 Sn at 3.89 Å. Of the host's atoms, these have drawn apart: Se–Sn from 2.70 to 3.79 Å. The sheet bends by 0.2 Å across the cell."}]}, {"charge": 0, "method": "HSE06", "net_spin_μB": 0, "structure": "One Te lies 0.29 Å outwards from a site of Se, with 3 Sn at 2.89 Å.", "Bader_charges_e": ["Te -0.45"], "one_electron_levels_in_the_gap_eV": {"HSE06": ["0.08 (×2): filled, 78% on Se, 13% on Te, 9% on Sn"], "r²SCAN+rVV10 with spin–orbit coupling": ["0.09 (×2): filled"]}, "nearest_atoms": ["Te 0.00 0.00 1.92", "Sn 0.00 -2.24 0.10", "Sn -1.95 1.12 0.10", "Sn 1.94 1.12 0.10", "Se 0.00 2.19 -1.46", "Se -1.90 -1.09 -1.46", "Se 1.89 -1.09 -1.46", "Se 1.94 3.36 1.62", "Se -1.94 3.36 1.62", "Se 1.94 -3.36 1.62", "Se 3.88 0.00 1.62", "Se -1.94 -3.36 1.62", "Se -3.88 0.00 1.62"]}], "run_times": ["r²SCAN+rVV10 single point in our DFT code (36 atoms): 18 s on 4 vCPUs (AMD EPYC).", "r²SCAN+rVV10 rough relaxations of the search, up to eight in turn, in our DFT code, 14 runs (36 atoms): 27 to 1,080 s each on 4 vCPUs (AMD EPYC, Intel Xeon).", "relaxations with a learned potential, and not DFT (36 atoms): 8 s on one shared H100.", "relaxations with the learned potential PET-MAD, and not DFT (36 atoms): 56 s on 16 vCPUs (Intel Xeon).", "r²SCAN+rVV10 single point in our DFT code, 5 runs (108 atoms): 45 to 84 s each on 16 vCPUs (AMD EPYC).", "r²SCAN+rVV10 relaxation in our DFT code, 8 runs (108 atoms): 83 to 385 s each on 16 vCPUs (AMD EPYC, Intel Xeon).", "HSE06 single point in our DFT code (108 atoms): 14 s on one H200.", "HSE06 relaxation in our DFT code, 5 runs (108 atoms): 204 to 3,149 s each on 16 vCPUs (AMD EPYC, AMD EPYC 9755, Intel Xeon).", "HSE06 relaxation in our DFT code, 2 runs (108 atoms): 12 to 21 s each on one H200.", "HSE06 search for a lower electronic state in our DFT code, 3 runs (108 atoms): 39 to 55 s each on one H100.", "r²SCAN+rVV10 search for a lower electronic state in our DFT code, 3 runs (108 atoms): 151 to 366 s each on 16 vCPUs (AMD EPYC, Intel Xeon).", "screened hybrid single point in our DFT code (108 atoms): 36 s on one H200.", "screened hybrid single point with a search for a lower electronic state in our DFT code, 3 runs (108 atoms): 49 to 122 s each on one H100.", "rev-vdW-DF2 single point in our DFT code (108 atoms): 47 s on 16 vCPUs (AMD EPYC).", "rev-vdW-DF2 relaxation with a search for a lower electronic state in our DFT code, 3 runs (108 atoms): 67 to 282 s each on 16 vCPUs (AMD EPYC).", "r²SCAN+rVV10 spin–orbit single point in our DFT code (108 atoms): 14 s on one H200.", "r²SCAN+rVV10 spin–orbit single point with a search for a lower electronic state in our DFT code, 3 runs (108 atoms): 15 to 37 s each on one H100."]}